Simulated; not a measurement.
{"material": "amorphous Ge₀.₆Zr₀.₄O₂ on monolayer WS₂", "family": "amorphous insulators on monolayer channels", "design": {"channel": "WS2", "host": "Ge", "guest": "Zr", "share": 0.4, "nitrogen": 0}, "what": "one cell of amorphous Ge₀.₆Zr₀.₄O₂", "formula": "Zr14Ge21O70", "method": "Quenched from the melt with the learned potential PET-MAD, which also gave the vibrations, and relaxed with its cell in r²SCAN (our DFT code). The gap with vibrations is from one snapshot, so its difference from the gap at rest is noisy. A gap is at Γ. It passes over one filled level for every 20 anions, and up to as many empty ones that are spread over fewer than ten atoms. The optical permittivity is from r²SCAN in VASP.", "check_against_measurements": {"summary": "This method failed its check, against 20 barriers for holes by photoemission on MoS₂ and WS₂ of one or more layers. A change of insulator was 1.31 eV off (root mean square), where 0.5 was allowed and predicting no change gives 1.28. The values were 1.0 eV off, and the worst, one each of TiO₂ and ZnO, 2.5 eV. Three changes of channel on silica were 0.95 eV off, against 0.57. Six conduction edges by internal photoemission were from 0.4 eV too low to 1.4 eV too high. These figures are from before hydrogen was tethered to the anions in the melt. The channel's gap, which the barrier for electrons subtracts, is unchecked, as are the density, the permittivity and the bonds.", "properties": {}}, "caveats": ["By our own rule, a cell is partly crystallised if its cations' strongest Bragg peak is over half a perfect crystal's. Glassy ones have 0.15 to 0.4 of it, and some lie between.", "The hybrid's gaps of these glasses can miss those of real films by about 2 eV either way. Silica's is 9.9 eV against a measured 8.9 (Afanas'ev and Stesmans, 2000)."], "quench_ps": 14.7, "partly_crystallised": false, "density_g_cm3": 4.059, "optical_permittivity_zz": 3.083, "gap_ev": {"r2scan": 3.881, "hse06": 5.028, "dielectric_dependent_pbe0": 6.544, "dielectric_dependent_pbe0_with_vibrations": 6.434}, "cations": {"Ge": {"anions_around": 4.095, "median_bond_angstrom": 1.753}, "Zr": {"anions_around": 6.071, "median_bond_angstrom": 2.111}}, "largest_force_left_ev_angstrom": 0.048, "structure_from_learned_potential": {"lattice_angstrom": [[11.701, 0.0, 0.0], [0.0, 11.701, 0.0], [0.0, 0.0, 11.701]], "sites_fractional": [["Ge", 0.025, 0.9009, 0.1035], ["O", 0.9264, 0.7282, 0.6039], ["O", 0.1278, 0.1837, 0.0302], ["Ge", 0.2433, 0.2873, 0.3616], ["O", 0.6222, 0.175, 0.9725], ["O", 0.3401, 0.211, 0.9594], ["O", 0.8996, 0.8302, 0.1069], ["O", 0.5105, 0.9718, 0.0142], ["O", 0.5715, 0.5856, 0.1367], ["O", 0.796, 0.5127, 0.2252], ["O", 0.3901, 0.295, 0.3404], ["O", 0.9512, 0.4072, 0.3825], ["O", 0.5847, 0.7312, 0.9337], ["O", 0.1288, 0.8262, 0.193], ["Zr", 0.0928, 0.7258, 0.5915], ["Ge", 0.8174, 0.6338, 0.6374], ["Zr", 0.2822, 0.1936, 0.1258], ["O", 0.1014, 0.7891, 0.4299], ["Ge", 0.4955, 0.6572, 0.0313], ["Zr", 0.7183, 0.2239, 0.1195], ["O", 0.2794, 0.0165, 0.0547], ["Ge", 0.2846, 0.3291, 0.8769], ["Ge", 0.0265, 0.8159, 0.848], ["O", 0.6869, 0.3968, 0.7872], ["O", 0.8612, 0.2859, 0.2148], ["O", 0.3962, 0.4174, 0.5624], ["O", 0.9211, 0.3387, 0.8564], ["Zr", 0.4956, 0.3087, 0.4824], ["O", 0.5414, 0.2278, 0.6408], ["O", 0.0425, 0.8898, 0.7162], ["O", 0.2761, 0.9705, 0.8032], ["O", 0.1182, 0.0846, 0.6214], ["Ge", 0.7824, 0.0452, 0.4802], ["Ge", 0.0712, 0.5071, 0.3928], ["O", 0.8728, 0.5535, 0.7541], ["Zr", 0.1834, 0.4831, 0.1316], ["O", 0.2013, 0.2321, 0.7999], ["O", 0.5429, 0.0739, 0.7946], ["O", 0.2661, 0.5977, 0.2381], ["Zr", 0.4093, 0.9401, 0.1356], ["Ge", 0.3313, 0.863, 0.7158], ["O", 0.8914, 0.7784, 0.8782], ["Ge", 0.5138, 0.1162, 0.3029], ["Ge", 0.8831, 0.1941, 0.8644], ["Zr", 0.2022, 0.0873, 0.8958], ["Zr", 0.5203, 0.048, 0.6201], ["O", 0.7904, 0.1885, 0.4476], ["Ge", 0.923, 0.4349, 0.2271], ["O", 0.1599, 0.2115, 0.2573], ["O", 0.2948, 0.3611, 0.1373], ["Zr", 0.2545, 0.6193, 0.8763], ["Zr", 0.5999, 0.2562, 0.8044], ["Ge", 0.706, 0.9411, 0.2337], ["Ge", 0.181, 0.871, 0.3405], ["O", 0.0325, 0.5576, 0.2547], ["O", 0.3834, 0.0925, 0.2309], ["O", 0.2126, 0.4449, 0.9439], ["O", 0.5945, 0.2196, 0.2383], ["O", 0.7733, 0.6141, 0.0097], ["O", 0.7808, 0.9471, 0.3638], ["O", 0.7551, 0.172, 0.7932], ["O", 0.7923, 0.5337, 0.531], ["O", 0.083, 0.9104, 0.9594], ["O", 0.6352, 0.3804, 0.4449], ["O", 0.9877, 0.0962, 0.8092], ["O", 0.096, 0.5677, 0.5217], ["O", 0.7481, 0.0576, 0.1539], ["O", 0.4029, 0.5725, 0.9566], ["Zr", 0.8, 0.366, 0.48], ["O", 0.5056, 0.1281, 0.4498], ["O", 0.1857, 0.6537, 0.0426], ["O", 0.3136, 0.8341, 0.2739], ["O", 0.6668, 0.0011, 0.5637], ["O", 0.8808, 0.1768, 0.0139], ["O", 0.6998, 0.7123, 0.6887], ["O", 0.6813, 0.8212, 0.1526], ["O", 0.8578, 0.3321, 0.6325], ["O", 0.7192, 0.9327, 0.9089], ["O", 0.1873, 0.4238, 0.3467], ["O", 0.0316, 0.384, 0.1302], ["O", 0.5544, 0.973, 0.2657], ["O", 0.1158, 0.7051, 0.7995], ["O", 0.8991, 0.0045, 0.5663], ["Ge", 0.6123, 0.0299, 0.9227], ["Ge", 0.3972, 0.4741, 0.6964], ["O", 0.2635, 0.5238, 0.7344], ["O", 0.3947, 0.7623, 0.092], ["O", 0.0185, 0.0284, 0.1768], ["O", 0.4822, 0.8728, 0.6825], ["Ge", 0.9947, 0.0254, 0.6737], ["O", 0.2475, 0.8034, 0.6112], ["Ge", 0.8346, 0.4112, 0.7572], ["Ge", 0.7063, 0.5224, 0.1024], ["Zr", 0.7689, 0.7853, 0.0006], ["Ge", 0.258, 0.723, 0.1637], ["O", 0.3622, 0.7472, 0.8137], ["O", 0.5026, 0.5766, 0.7077], ["O", 0.1918, 0.0102, 0.3899], ["O", 0.4186, 0.3631, 0.8047], ["Ge", 0.2261, 0.0752, 0.5223], ["O", 0.3479, 0.0199, 0.585], ["O", 0.6882, 0.3827, 0.0577], ["Zr", 0.5513, 0.7255, 0.7604], ["Zr", 0.0011, 0.1941, 0.1444], ["O", 0.2375, 0.2216, 0.4946]]}, "structure_after_r2scan": {"lattice_angstrom": [[11.712, 0.111, -0.238], [0.111, 11.783, -0.187], [-0.238, -0.187, 11.637]], "sites_fractional": [["Ge", 0.0257, 0.9011, 0.0983], ["O", 0.9165, 0.7286, 0.597], ["O", 0.1285, 0.1861, 0.0327], ["Ge", 0.2307, 0.2875, 0.3785], ["O", 0.6262, 0.1684, 0.9737], ["O", 0.3412, 0.2159, 0.9719], ["O", 0.9044, 0.8273, 0.103], ["O", 0.5073, 0.9692, 0.0097], ["O", 0.5752, 0.5849, 0.1309], ["O", 0.7967, 0.5111, 0.2256], ["O", 0.3759, 0.2743, 0.3564], ["O", 0.9558, 0.411, 0.3866], ["O", 0.5837, 0.726, 0.9294], ["O", 0.1332, 0.8296, 0.1883], ["Zr", 0.0829, 0.7439, 0.5837], ["Ge", 0.814, 0.6327, 0.6304], ["Zr", 0.2825, 0.1988, 0.1359], ["O", 0.0972, 0.7979, 0.4215], ["Ge", 0.4968, 0.6569, 0.0259], ["Zr", 0.7176, 0.2226, 0.125], ["O", 0.2778, 0.0215, 0.053], ["Ge", 0.2908, 0.3309, 0.8837], ["Ge", 0.0193, 0.8153, 0.8431], ["O", 0.6852, 0.3955, 0.7899], ["O", 0.864, 0.2867, 0.2206], ["O", 0.3909, 0.3969, 0.5694], ["O", 0.9212, 0.3434, 0.854], ["Zr", 0.5002, 0.2983, 0.4876], ["O", 0.5478, 0.2206, 0.6442], ["O", 0.0184, 0.8923, 0.7142], ["O", 0.2873, 0.9727, 0.8121], ["O", 0.1384, 0.0616, 0.6444], ["Ge", 0.7824, 0.052, 0.479], ["Ge", 0.0732, 0.5104, 0.4008], ["O", 0.8684, 0.552, 0.7478], ["Zr", 0.1781, 0.4869, 0.1285], ["O", 0.2072, 0.2353, 0.8014], ["O", 0.5455, 0.0709, 0.7939], ["O", 0.2656, 0.599, 0.237], ["Zr", 0.408, 0.9395, 0.1291], ["Ge", 0.3301, 0.8616, 0.7223], ["O", 0.89, 0.767, 0.8732], ["Ge", 0.5204, 0.111, 0.2989], ["Ge", 0.8863, 0.201, 0.8674], ["Zr", 0.2041, 0.0943, 0.8941], ["Zr", 0.5281, 0.0412, 0.6195], ["O", 0.7759, 0.1906, 0.4357], ["Ge", 0.9261, 0.4352, 0.2302], ["O", 0.1551, 0.2164, 0.2611], ["O", 0.2873, 0.3655, 0.1499], ["Zr", 0.2505, 0.619, 0.872], ["Zr", 0.6051, 0.2533, 0.8093], ["Ge", 0.713, 0.9397, 0.2293], ["Ge", 0.1838, 0.8738, 0.3391], ["O", 0.0348, 0.5557, 0.2598], ["O", 0.3849, 0.0872, 0.2319], ["O", 0.2153, 0.4472, 0.9471], ["O", 0.586, 0.2183, 0.2314], ["O", 0.775, 0.605, 0.0068], ["O", 0.7834, 0.9477, 0.3651], ["O", 0.7595, 0.1717, 0.7928], ["O", 0.789, 0.5345, 0.5192], ["O", 0.0785, 0.9089, 0.9553], ["O", 0.6277, 0.3817, 0.4455], ["O", 0.9959, 0.1061, 0.8129], ["O", 0.097, 0.583, 0.5271], ["O", 0.7517, 0.0572, 0.1549], ["O", 0.4026, 0.5719, 0.9499], ["Zr", 0.7957, 0.3674, 0.4698], ["O", 0.5285, 0.1215, 0.4463], ["O", 0.1873, 0.6565, 0.0386], ["O", 0.3173, 0.833, 0.2774], ["O", 0.6835, 0.0027, 0.5733], ["O", 0.8798, 0.1816, 0.0149], ["O", 0.6933, 0.7067, 0.6828], ["O", 0.6909, 0.8181, 0.1473], ["O", 0.8466, 0.3327, 0.6258], ["O", 0.716, 0.9235, 0.9098], ["O", 0.1951, 0.4296, 0.371], ["O", 0.0287, 0.3842, 0.1293], ["O", 0.561, 0.97, 0.2551], ["O", 0.1158, 0.7123, 0.7895], ["O", 0.9188, 0.0404, 0.5509], ["Ge", 0.6106, 0.0235, 0.9243], ["Ge", 0.3965, 0.4634, 0.7015], ["O", 0.2624, 0.5127, 0.737], ["O", 0.3972, 0.7602, 0.0924], ["O", 0.02, 0.0299, 0.1714], ["O", 0.4775, 0.869, 0.6808], ["Ge", 0.999, 0.0341, 0.6755], ["O", 0.2385, 0.8224, 0.6102], ["Ge", 0.8286, 0.4119, 0.7538], ["Ge", 0.7082, 0.5181, 0.0981], ["Zr", 0.7716, 0.7763, 0.9961], ["Ge", 0.2624, 0.7231, 0.1642], ["O", 0.3599, 0.7417, 0.8092], ["O", 0.4986, 0.5675, 0.706], ["O", 0.1904, 0.0124, 0.3925], ["O", 0.4236, 0.3587, 0.8132], ["Ge", 0.2227, 0.0802, 0.5281], ["O", 0.3588, 0.0456, 0.5764], ["O", 0.687, 0.3775, 0.0548], ["Zr", 0.5476, 0.7186, 0.7541], ["Zr", 0.0045, 0.1952, 0.147], ["O", 0.1944, 0.2241, 0.5039]]}, "run_times": ["r²SCAN and HSE06 on the channel in our DFT code, 2 runs (3 to 12 atoms): 22 to 28 s each on 16 vCPUs (AMD EPYC, Intel Xeon).", "melt, quench and vibrations of the glass with PET-MAD, 6 runs (105 atoms): 1,312 to 3,438 s each on 4 vCPUs (AMD EPYC, Intel Xeon).", "r²SCAN relaxation of the glass in our DFT code, 6 runs (105 atoms): 125 to 722 s each on 16 vCPUs (AMD EPYC, Intel Xeon).", "levels of the glass in our DFT code, once with HSE06 and twice with dielectric-dependent PBE0, 6 runs (105 atoms): 249 to 643 s each on 16 vCPUs (AMD EPYC, Intel Xeon).", "melt and quench of the film with PET-MAD, 16 runs (132 atoms): 806 to 3,617 s each on 4 vCPUs (AMD EPYC, Intel Xeon).", "relaxation of the sheet on the film with PET-MAD and D3, 16 runs (168 atoms): 382 to 946 s each on 4 vCPUs (AMD EPYC, Intel Xeon).", "r²SCAN+rVV10 relaxation of the stack in our DFT code, 16 runs (168 atoms): 64 to 128 s each on 16 vCPUs (AMD EPYC, Intel Xeon)."]}